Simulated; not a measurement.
{"film": "amorphous In–Ga–Zn oxide (In:Ga:Zn = 1:1:2)", "defect": "none", "method": "Plane-wave PAW DFT in VASP 6.6.1, with the potentials In_d, Ga_d_GW, Zn, O and H, at 450 eV, in a periodic amorphous cell of about 72 metal atoms, made self-consistent at the one k-point (¼, ¼, ¼). Each run begins with a rough one in PBEsol, which in a charged cell gives a BRMIX warning, as it starts from neutral atoms. Every run is a single point at a structure that r²SCAN relaxed in our DFT code, in a cell that a learned potential had quenched. r²SCAN and LAK are meta-GGAs, and HSE06 is a screened hybrid. A quadrupole coupling, as NMR sees it, is C_Q = eQV_zz/h, where V_zz is the largest principal value in size of the electric field gradient at the nucleus, with the atoms at rest and no spin. η is that tensor's asymmetry, from 0 to 1, and near 1 the sign of C_Q means little. Q is 2.85783 for ²H, −25.58 for ¹⁷O, 772 for ¹¹⁵In, 107 for ⁷¹Ga and 122 for ⁶⁷Zn, in mb (Pyykkö, Mol. Phys. 116, 1328, 2018), the last good to 8%. The cores are frozen, so their polarisation is left out. Semicore r²SCAN frees the s and p shells under the metals' d shells, with their _sv_GW potentials at 520 eV. In, Ga and Zn count as bonded to O within 2.65, 2.35 and 2.5 Å, and to H within 2.45, 2.2 and 2.25, and H to O within 1.3.", "film's_making": "The film is modelled by 8 cubic, periodic and stoichiometric cells of 162 atoms, with no surface and no hydrogen of their own. A learned potential cooled each from a melt, at 30 K/ps from 1,900 to 700 K, at no pressure. Most compositions were cooled more slowly, but those like this one then tend to crystallise. r²SCAN relaxed the cells to zero pressure, though a cube keeps a shear stress of about 1 GPa, and aged them: it put a vacancy (neutral, and +2) or a proton at each O, or a hydride beside each metal atom, relaxed, undid that and relaxed again, and kept any form that was over 0.04 eV lower with no O–O or metal–metal bond. A wider search can still find lower ones. A sputtered or ALD film isn't made so, and its structure may differ.", "known_errors": "Against PySCF's r²SCAN with all electrons in 11 small molecules, the gradients at In, Ga and Zn were on average 10 to 12% too small with the usual potentials, and 2 to 4% with semicore ones, which free the next s and p shells. With either they were about 4% too small at O, and 3% too large at H. In four cells of amorphous InGaZnO₄, semicore potentials raised In's by 10%, Ga's by 9% and Zn's by 4%. No value here is corrected for that. In five defects' cells with the usual potentials, a cutoff of 600 eV or four k-points moved an element's in r²SCAN by under 1% on average. No larger cell was tried, and no second code has repeated a film.", "lab_check": "Against seven measured couplings of Zn, Ga and O in crystalline oxides and hydroxides, r²SCAN's median miss was 20%, which misses our bar of 15%, LAK's 20% and HSE06's 18%. r²SCAN's were 20 to 26% too small at three Ga, 43% at the one Zn, and up to 17% too large at three O. With semicore potentials, which we tried afterwards, its median miss was 18%. We found none at In or H, or in a film.", "series": "Quadrupole couplings: perfect cells of amorphous In–Ga–Zn oxide (In:Ga:Zn = 1:1:2)", "cell": {"name": "cell 3", "atoms": "In18 Ga18 Zn36 O90", "side_Å": 12.61, "film's_density_g/cm³": 5.67}, "¹¹⁵In": {"columns": "the atom (and its neighbours), its shortest and longest bonds in Å, C_Q in MHz in r²SCAN, LAK, HSE06 and semicore r²SCAN, and η in r²SCAN", "rows": ["0 (6 O) 2.10 2.28 -128 -127 -135 134 0.87", "1 (5 O) 2.06 2.29 -296 -294 -311 -316 0.31", "2 (6 O) 2.09 2.31 -204 -204 -214 -215 0.78", "3 (4 O) 2.05 2.11 -149 -148 -161 -168 0.20", "4 (6 O) 2.13 2.37 -125 -125 -129 -131 0.71", "5 (5 O) 2.05 2.19 261 259 277 287 0.85", "6 (5 O) 2.07 2.19 267 262 282 293 0.48", "7 (5 O) 2.10 2.19 180 178 189 207 0.65", "8 (5 O) 2.08 2.27 -105 -106 -112 -120 0.73", "9 (5 O) 2.07 2.22 -165 -166 -174 -182 0.46", "10 (5 O) 2.03 2.22 349 346 369 381 0.67", "11 (5 O) 2.07 2.24 -217 -215 -230 -239 0.79", "12 (6 O) 2.06 2.47 214 212 227 229 0.91", "13 (5 O) 2.09 2.37 -233 -230 -244 -258 0.68", "14 (6 O) 2.07 2.41 299 297 315 328 0.37", "15 (5 O) 2.08 2.16 108 107 113 126 0.71", "16 (6 O) 2.14 2.36 -189 -187 -199 -200 0.45", "17 (5 O) 2.07 2.38 189 188 198 203 0.81"], "mean_size_of_C_Q_MHz": {"all": {"r²SCAN": 204, "LAK": 203, "HSE06": 216, "semicore r²SCAN": 223}, "the 11 with 5 O": {"r²SCAN": 216, "LAK": 214, "HSE06": 227, "semicore r²SCAN": 238}, "the 6 with 6 O": {"r²SCAN": 193, "LAK": 192, "HSE06": 203, "semicore r²SCAN": 206}}}, "⁷¹Ga": {"columns": "the atom (and its neighbours), its shortest and longest bonds in Å, C_Q in MHz in r²SCAN, LAK, HSE06 and semicore r²SCAN, and η in r²SCAN", "rows": ["18 (4 O) 1.84 1.91 -11.4 -11.5 -11.9 -12.9 0.97", "19 (4 O) 1.80 1.86 11.6 11.6 12.0 12.8 0.38", "20 (4 O) 1.85 1.87 -7.0 -6.9 -7.2 -7.9 0.47", "21 (5 O) 1.86 2.00 -17.7 -17.8 -18.3 -19.6 0.97", "22 (4 O) 1.81 1.88 16.4 16.4 17.1 17.7 0.76", "23 (4 O) 1.80 1.89 16.2 16.4 17.1 17.5 0.71", "24 (4 O) 1.86 1.94 -15.5 -15.6 -16.2 -16.4 0.33", "25 (4 O) 1.82 1.88 -8.8 -8.9 -9.2 -10.0 0.46", "26 (4 O) 1.83 1.95 -26.9 -27.3 -28.2 -29.6 0.67", "27 (4 O) 1.85 1.92 17.4 17.5 18.0 18.7 0.52", "28 (4 O) 1.83 1.85 6.2 6.2 6.5 7.4 0.54", "29 (4 O) 1.81 1.93 19.8 19.9 20.6 21.6 0.50", "30 (5 O) 1.84 2.14 -16.0 -16.0 -16.5 -17.0 0.72", "31 (5 O) 1.84 2.19 -19.9 -20.1 -20.9 -22.0 0.89", "32 (4 O) 1.83 1.88 9.8 9.9 10.3 10.5 0.19", "33 (4 O) 1.81 1.90 30.5 30.5 31.5 33.3 0.54", "34 (5 O) 1.83 2.25 26.4 26.7 27.2 28.2 0.05", "35 (5 O) 1.88 2.15 -26.7 -27.0 -27.7 -29.2 0.53"], "mean_size_of_C_Q_MHz": {"all": {"r²SCAN": 16.9, "LAK": 17.0, "HSE06": 17.6, "semicore r²SCAN": 18.5}, "the 13 with 4 O": {"r²SCAN": 15.2, "LAK": 15.3, "HSE06": 15.8, "semicore r²SCAN": 16.6}, "the 5 with 5 O": {"r²SCAN": 21.3, "LAK": 21.5, "HSE06": 22.1, "semicore r²SCAN": 23.2}}}, "⁶⁷Zn": {"columns": "the atom (and its neighbours), its shortest and longest bonds in Å, C_Q in MHz in r²SCAN, LAK, HSE06 and semicore r²SCAN, and η in r²SCAN", "rows": ["36 (4 O) 1.88 2.04 22.7 23.2 23.1 23.4 0.81", "37 (4 O) 1.95 2.01 14.0 14.3 14.4 14.4 0.68", "38 (5 O) 1.92 2.33 -36.5 -37.0 -38.1 -37.3 0.69", "39 (4 O) 1.93 2.05 21.7 22.0 22.1 22.4 0.43", "40 (4 O) 1.94 2.04 -12.8 -13.0 -13.3 -14.0 0.88", "41 (4 O) 1.91 2.09 -22.4 -22.9 -23.4 -23.1 0.65", "42 (4 O) 1.94 2.02 -5.7 -5.7 -5.8 -5.7 0.29", "43 (4 O) 1.88 2.17 30.7 31.3 31.1 31.4 0.27", "44 (4 O) 1.88 2.07 -25.9 -26.1 -27.4 -26.5 0.34", "45 (4 O) 1.91 2.08 17.9 18.4 18.5 18.6 0.97", "46 (4 O) 1.93 2.03 -15.1 -15.3 -15.8 -16.3 0.96", "47 (4 O) 1.99 2.04 24.4 25.0 24.7 25.0 0.13", "48 (4 O) 1.88 2.00 -20.5 -20.8 -21.5 -22.0 0.55", "49 (4 O) 1.96 2.00 -15.8 -16.1 -16.5 -16.6 0.56", "50 (4 O) 1.89 2.00 14.8 15.1 15.3 15.6 0.95", "51 (4 O) 1.92 2.06 29.5 30.1 29.8 30.1 0.33", "52 (4 O) 1.92 2.09 28.0 28.6 28.5 28.3 0.21", "53 (5 O) 1.98 2.31 -13.2 -13.6 -13.6 -14.4 0.61", "54 (4 O) 1.95 2.15 26.1 26.7 26.6 26.8 0.40", "55 (4 O) 1.90 2.23 -32.2 -32.4 -33.8 -34.0 0.96", "56 (4 O) 1.90 2.05 -18.5 -18.8 -19.5 -18.8 0.71", "57 (5 O) 2.06 2.15 11.9 12.4 12.2 12.4 0.36", "58 (5 O) 2.01 2.18 15.2 15.6 15.4 16.1 0.16", "59 (4 O) 1.89 2.01 18.3 18.5 18.7 19.1 0.88", "60 (4 O) 1.91 2.12 -16.8 -17.0 -17.6 -17.3 0.99", "61 (5 O) 1.93 2.27 14.8 15.2 15.4 15.3 0.56", "62 (4 O) 1.90 2.12 -23.7 -23.9 -25.1 -24.0 0.51", "63 (4 O) 1.89 2.13 24.6 25.1 25.0 25.7 0.42", "64 (5 O) 1.99 2.18 22.8 23.4 22.9 24.1 0.05", "65 (5 O) 1.94 2.43 -26.0 -26.4 -27.1 -26.1 0.73", "66 (4 O) 1.96 2.06 11.9 12.1 12.0 12.7 0.83", "67 (4 O) 1.91 2.03 15.2 15.5 15.5 15.1 0.54", "68 (4 O) 1.91 2.04 18.9 19.3 19.3 19.7 0.75", "69 (4 O) 1.90 2.09 27.6 28.2 28.2 27.5 0.69", "70 (6 O) 2.04 2.25 8.6 9.0 8.8 8.0 0.65", "71 (4 O) 1.93 2.08 -18.0 -18.3 -18.8 -18.8 0.66"], "mean_size_of_C_Q_MHz": {"all": {"r²SCAN": 20.1, "LAK": 20.5, "HSE06": 20.7, "semicore r²SCAN": 20.7}, "the 28 with 4 O": {"r²SCAN": 20.5, "LAK": 20.8, "HSE06": 21.1, "semicore r²SCAN": 21.2}, "the 7 with 5 O": {"r²SCAN": 20.1, "LAK": 20.5, "HSE06": 20.7, "semicore r²SCAN": 20.8}}}, "¹⁷O": {"columns": "the atom (and its neighbours), its shortest and longest bonds in Å, C_Q in MHz in r²SCAN, LAK, HSE06 and semicore r²SCAN, and η in r²SCAN", "rows": ["72 (Zn4) 1.90 1.97 -2.62 -2.56 -2.62 -2.61 0.30", "73 (GaZn3) 1.87 2.23 3.08 2.87 3.25 3.09 0.47", "74 (GaZn2) 1.82 2.03 5.12 4.76 5.29 5.11 0.52", "75 (Ga2Zn) 1.84 2.15 4.93 4.53 5.15 4.95 0.12", "76 (InZn3) 1.92 2.19 1.22 1.12 1.29 1.22 0.64", "77 (GaZn2) 1.86 2.06 3.70 3.43 3.86 3.70 0.66", "78 (InZn3) 1.97 2.11 3.19 2.98 3.31 3.19 0.34", "79 (In2GaZn) 1.85 2.47 1.27 1.11 1.43 1.28 0.61", "80 (Ga2Zn) 1.85 1.94 4.50 4.31 4.62 4.51 0.75", "81 (In2Ga) 1.86 2.09 5.33 4.88 5.61 5.33 0.29", "82 (In2Ga) 1.84 2.14 5.41 4.96 5.71 5.41 0.39", "83 (InGa2Zn) 1.85 2.33 3.35 3.17 3.48 3.36 0.68", "84 (Zn4) 1.94 2.01 -1.75 -1.62 -1.82 -1.74 0.96", "85 (In2Zn) 1.95 2.14 3.99 3.72 4.18 3.98 0.61", "86 (In2GaZn) 1.99 2.25 2.57 2.42 2.72 2.56 0.98", "87 (Ga2Zn) 1.84 2.04 5.01 4.61 5.27 5.02 0.49", "88 (InZn3) 1.92 2.31 -1.18 -1.11 -1.17 -1.17 0.58", "89 (InZn3) 1.94 2.25 -1.48 -1.43 -1.59 -1.49 0.32", "90 (InGaZn2) 2.06 2.14 1.68 1.55 1.81 1.67 0.65", "91 (In3Zn) 1.96 2.27 -1.46 -1.44 1.47 -1.46 0.98", "92 (Ga2Zn2) 1.86 2.14 3.18 3.06 3.31 3.20 0.13", "93 (GaZn3) 1.83 2.00 3.28 3.15 3.36 3.28 0.54", "94 (In2GaZn) 2.01 2.37 3.90 3.70 4.02 3.91 0.72", "95 (InGaZn) 1.83 2.07 5.22 4.92 5.40 5.23 0.28", "96 (In2Zn2) 1.91 2.28 -2.70 -2.54 -2.85 -2.68 0.54", "97 (GaZn3) 1.92 2.02 0.98 0.94 0.99 0.97 0.88", "98 (InGaZn2) 1.94 2.18 0.95 0.96 0.92 0.95 0.62", "99 (InGa2) 1.80 2.16 4.60 4.24 4.83 4.61 0.29", "100 (In2Zn2) 1.94 2.14 2.65 2.52 2.82 2.65 0.78", "101 (In3Ga) 1.85 2.37 -3.27 -3.07 -3.42 -3.27 0.46", "102 (InGaZn) 1.96 2.14 4.50 4.26 4.66 4.50 0.27", "103 (In2GaZn) 1.94 2.23 -3.66 -3.52 -3.81 -3.66 0.48", "104 (InGaZn) 1.86 2.10 4.69 4.33 4.92 4.71 0.46", "105 (GaZn3) 1.87 2.07 -2.72 -2.63 -2.86 -2.74 0.55", "106 (In3Zn) 2.01 2.27 -1.69 -1.59 -1.82 -1.69 0.82", "107 (In2Zn2) 2.02 2.29 2.86 2.71 3.02 2.86 0.27", "108 (InGaZn) 1.83 2.12 5.62 5.30 5.78 5.62 0.20", "109 (In2Zn2) 1.98 2.21 2.30 2.12 2.51 2.30 0.83", "110 (Ga2Zn) 1.86 2.01 4.64 4.27 4.85 4.65 0.39", "111 (InZn2) 1.91 2.09 4.51 4.11 4.75 4.50 0.15", "112 (GaZn2) 1.84 1.97 6.21 5.84 6.39 6.22 0.21", "113 (Ga2Zn) 1.85 2.06 1.70 1.59 1.81 1.71 0.75", "114 (Zn4) 1.96 2.09 4.58 4.34 4.70 4.56 0.39", "115 (In2Ga) 1.89 2.11 5.53 5.25 5.73 5.53 0.49", "116 (InGaZn2) 1.81 2.16 -1.63 -1.58 -1.69 -1.65 0.32", "117 (In2Zn) 1.92 2.08 4.65 4.32 4.90 4.63 0.56", "118 (GaZn3) 1.90 2.09 -4.19 -4.04 -4.29 -4.18 0.22", "119 (In2Ga) 1.88 2.07 4.21 3.85 4.46 4.21 0.49", "120 (InZn2) 1.88 2.08 4.40 4.11 4.58 4.40 0.54", "121 (InGa2Zn) 1.85 2.31 3.28 3.13 3.42 3.29 0.40", "122 (InGaZn2) 1.91 2.12 2.23 2.11 2.33 2.24 0.63", "123 (GaZn3) 1.93 2.03 0.95 0.96 -0.98 0.95 0.99", "124 (GaZn3) 1.84 2.07 1.88 1.86 1.94 1.89 0.94", "125 (GaZn2) 1.81 2.05 -3.35 -3.18 -3.49 -3.36 0.58", "126 (InGaZn2) 1.91 2.36 3.43 3.30 3.54 3.43 0.94", "127 (InGaZn2) 1.93 2.19 2.45 2.33 2.55 2.45 0.50", "128 (In2Ga) 1.88 2.16 3.29 3.04 3.47 3.29 0.67", "129 (In4) 2.15 2.41 -1.90 -1.79 -2.01 -1.89 0.87", "130 (InGaZn) 1.83 2.11 -2.36 -2.20 -2.56 -2.36 0.77", "131 (Ga2Zn2) 1.86 2.18 -2.75 -2.59 -2.90 -2.77 0.75", "132 (Ga2Zn) 1.85 1.95 3.52 3.34 3.57 3.52 0.78", "133 (In2Zn2) 1.88 2.17 -2.19 -2.08 -2.23 -2.16 0.64", "134 (InGaZn) 1.85 2.13 4.40 4.20 4.54 4.40 0.69", "135 (InGa2Zn) 1.87 2.22 -2.24 -2.11 -2.36 -2.26 0.93", "136 (InGaZn) 1.88 2.15 3.90 3.66 4.07 3.91 0.05", "137 (InGa2) 1.87 2.09 3.75 3.49 3.96 3.75 0.20", "138 (InZn3) 1.94 2.06 2.54 2.36 2.65 2.53 0.90", "139 (In2GaZn) 1.84 2.35 -2.76 -2.56 -2.95 -2.77 0.16", "140 (InZn2) 1.88 2.06 3.96 3.65 4.16 3.95 0.64", "141 (GaZn3) 1.90 2.03 -1.15 -1.05 -1.24 -1.16 0.64", "142 (InGaZn) 1.84 2.12 3.68 3.43 3.82 3.68 0.62", "143 (Ga3) 1.85 2.00 5.48 5.12 5.71 5.49 0.65", "144 (InZn3) 1.95 2.12 1.17 1.10 1.25 1.17 0.64", "145 (In2Zn2) 1.97 2.22 2.06 1.93 2.14 2.05 0.42", "146 (InZn3) 1.97 2.25 -4.63 -4.35 -4.91 -4.62 0.72", "147 (GaZn3) 1.84 2.15 -4.27 -4.07 -4.46 -4.27 0.54", "148 (In2Zn2) 1.94 2.30 -2.29 -2.22 -2.42 -2.29 0.22", "149 (In2Zn2) 1.91 2.20 -1.82 -1.76 -1.82 -1.80 0.94", "150 (In2GaZn) 2.03 2.19 3.26 3.13 3.40 3.26 0.50", "151 (Ga2Zn2) 1.84 2.27 5.62 5.32 5.79 5.63 0.28", "152 (Ga2Zn) 1.83 2.00 6.02 5.57 6.23 6.03 0.28", "153 (In3Zn) 2.06 2.19 1.34 1.18 1.51 1.32 0.34", "154 (In2GaZn) 1.92 2.38 2.15 2.06 2.18 2.15 0.83", "155 (InGaZn2) 1.91 2.43 3.58 3.34 3.73 3.58 0.21", "156 (In2Zn) 1.90 2.15 4.74 4.37 4.98 4.74 0.21", "157 (Zn4) 1.97 2.03 -2.43 2.27 -2.54 -2.41 0.94", "158 (In3Zn) 2.01 2.19 -1.46 -1.32 -1.57 -1.46 0.68", "159 (GaZn2) 1.81 2.00 4.16 3.86 4.36 4.16 0.86", "160 (GaZn3) 1.87 2.21 -4.57 -4.34 -4.75 -4.57 0.76", "161 (GaZn2) 1.80 1.89 4.83 4.51 4.98 4.84 0.53"], "mean_size_of_C_Q_MHz": {"all": {"r²SCAN": 3.29, "LAK": 3.09, "HSE06": 3.43, "semicore r²SCAN": 3.29}, "the 35 with 3 metals": {"r²SCAN": 4.45, "LAK": 4.15, "HSE06": 4.65, "semicore r²SCAN": 4.46}, "the 55 with 4 metals": {"r²SCAN": 2.54, "LAK": 2.41, "HSE06": 2.65, "semicore r²SCAN": 2.54}}}, "run_times": ["r²SCAN ground state, with core levels and field gradients, in VASP (162 atoms): 491 s on 16 vCPUs (Intel Xeon).", "LAK ground state, with core levels and field gradients, in VASP (162 atoms): 1,077 s on 16 vCPUs (AMD EPYC).", "HSE06 ground state, with core levels and field gradients, in VASP (162 atoms): 3,749 s on 16 vCPUs (AMD EPYC).", "semicore r²SCAN ground state, with core levels and field gradients, in VASP (162 atoms): 2,850 s on 16 vCPUs (AMD EPYC)."]}